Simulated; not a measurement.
{"formula": "Hg3TeS2", "space_group": "Cc", "property": "surface energy and work function", "of": {"face": "(0 0 1)", "terminations": ["half a plane of Hg, with Hg at 0.18 Å, TeS2 at 0.92 Å, 2 Hg at 3.49 Å and Hg at 3.70 Å beneath it as cut", "half a plane of Hg, with TeS2 at 2.55 Å, Hg at 3.28 Å, 2 Hg at 3.49 Å and TeS2 at 6.06 Å beneath it as cut"]}, "method": {"name": "r²SCAN+rVV10 on a slab", "program": "dft"}, "notes": ["The cut leaves half of one plane on each side, and a face that ends in a whole plane can have very different values.", "The cut breaks 6.2 Hg–S (2.58 to 2.59 Å) and 4.1 Hg–Te (2.79 to 2.80 Å) bonds per nm², for the two new faces together.", "The slab's two sides differ, so its energy and stress are their means, and any pair of numbers is in the order of the terminations.", "The slab is bare and stoichiometric. A learned potential (PET-OMat) chose its cut and starting positions, from which r²SCAN+rVV10 relaxed it, with its middle held.", "The values leave out spin–orbit coupling."], "caution": "Some of these results are doubtful; see the notes after them.", "values": {"mean_surface_energy_J_per_m2": null, "work_function_eV": null}, "structure": {"cell": {"a": 7.459, "b": 12.968, "c": 7.46, "beta": 109.43}, "sites": [["Hg", "4a", 0, 0.0798, 0], ["Hg", "4a", 0.0254, 0.2373, 0.5075], ["Hg", "4a", 0.0299, 0.3971, 0.0336], ["Te", "4a", 0.3967, 0.0842, 0.1377], ["S", "4a", 0.3907, 0.2595, 0.6401], ["S", "4a", 0.392, 0.4174, 0.1359]], "relaxed_in": "r²SCAN+rVV10", "starting_structure": "a calculated one from the Alexandria database", "slab": {"atoms": 24, "thickness_A": 14.1, "surface_cell": {"a": 7.46, "b": 7.48, "gamma": 60.1}}}, "ground_state": {"method": "r²SCAN+rVV10", "program": "dft", "energy_above_hull_meV_per_atom": 43, "magnetic_order": "none"}, "notes_on_the_results": {"notes": ["More than 3.5 Å below the face, neighbouring atoms move 1.3 Å against each other as the slab relaxes, so it may no longer be a piece of this crystal. So its figures are unreliable, and none is given as a value.", "The remaining notes are on the crystal's structure and ground state.", "The ground state's bands, in r²SCAN+rVV10, touch or overlap only slightly, and that functional can close a real gap."], "on_the_method": {"known_error": "None applies, since it gives no value."}}, "run_times": {"this_property": ["The learned potential PET-OMat, first guess at the structure, which DFT may not use (12 atoms): 10 s on 4 vCPUs (AMD EPYC).", "The learned potential PET-OMat, screening and relaxations of candidate slabs, 3 runs (at most 112 atoms): from 66 s (1 face) to 5.8 min (14 faces) on 16 vCPUs, summing to 8.5 min.", "r²SCAN+rVV10 relaxation in a fixed cell, 5 runs (cell with vacuum): from 80 s (24 atoms, 25 k-points, 7 steps) to 4.9 min (48 atoms, 15 k-points, 11 steps) on 16 vCPUs (AMD EPYC), summing to 12 min.", "r²SCAN+rVV10 single point, 8 runs: from 42 s (12 atoms, 640 k-points) to 3.1 min (48 atoms, 40 k-points, cell with vacuum) on 16 vCPUs (AMD EPYC), summing to 14 min.", "r²SCAN+rVV10 single point (12 atoms, 640 k-points): 5 s on one H100 GPU.", "r²SCAN+rVV10 single point with band energies, 2 runs (cell with vacuum): 2.1 min (24 atoms, 64 k-points, bands at 20 k-points) and 4.1 min (48 atoms, 40 k-points, bands at 17 k-points) on 16 vCPUs (AMD EPYC).", "Together these used 11 vCPU-hours and 5 s of an H100.", "These runs were for 5 cuts of its faces together."]}}